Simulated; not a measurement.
{"formula": "ZnSnP2O7", "space_group": "P-1", "property": "Mössbauer parameters", "of": {"nucleus": "119Sn"}, "method": {"name": "r²SCAN", "program": "dft", "known_error": "In our tests its isomer shifts missed 27 measured ones by 0.12 mm/s on average, and its splittings were typically a quarter off, and too large for tin(II)."}, "notes": ["The parameters are for atoms at rest. Velocities are for the γ ray of 23.87 keV. The splitting has the sign of eQVzz, for the excited level's tabulated quadrupole moment Q of −132 mb (Stone, IAEA, INDC(NDS)-0833, 2021).", "The isomer shift is against CaSnO₃ or SnO₂, from the density at the nucleus by a straight line that is fitted to the measured shifts of 27 sites. How well it ranks similar crystals hasn't been tested.", "Spin–orbit coupling is left out, which can move the gradients at and beside Sn. In our tests it moved some heavy elements' by next to nothing, and Bi's in Bi₂Se₃ by over half.", "Where the asymmetry is near 1, the signs and Vzz's axis say little.", "The remaining notes are on the crystal's structure and ground state.", "The gap in r²SCAN is typically 20 to 30% too narrow, by our tests."], "caution": "The crystal's structure or ground state is in some doubt; see the notes after the results.", "values": {"sites": {"Sn": {"isomer_shift_mm_per_s": 3.76, "quadrupole_splitting_mm_per_s": 1.96, "Vzz_1e21_V_per_m2": -20.7, "asymmetry": 0.95, "Vzz_axis": "at 27° to its shortest bond (to O)"}}}, "structure": {"cell": {"a": 6.676, "b": 6.627, "c": 6.896, "alpha": 87.35, "beta": 81.29, "gamma": 65.32}, "sites": [["Zn", "2i", 0.1002, 0.3345, 0.3136], ["Sn", "2i", 0.2406, 0.8968, 0.843], ["P", "2i", 0.2491, 0.7649, 0.3827], ["P", "2i", 0.328, 0.3376, 0.8708], ["O", "2i", 0.1124, 0.624, 0.4182], ["O", "2i", 0.1161, 0.9976, 0.3102], ["O", "2i", 0.1416, 0.5659, 0.854], ["O", "2i", 0.3211, 0.1685, 0.7352], ["O", "2i", 0.3463, 0.2655, 0.0845], ["O", "2i", 0.3644, 0.7656, 0.5553], ["O", "2i", 0.4428, 0.6354, 0.205]], "relaxed_in": "r²SCAN", "starting_structure": "a calculated one from the Materials Project"}, "ground_state": {"method": "r²SCAN", "program": "dft", "energy_above_hull_meV_per_atom": 53, "magnetic_order": "none"}, "notes_on_the_results": {"notes": ["By Löwdin's projections, Sn's valence shell holds 1.78 s and 1.23 p electrons, of which the p orbital along the axis of Vzz holds 0.52 electrons, and the two across it 0.36 each on average. These counts move charge from anions to cations, so they compare only between sites with like neighbours, and to about 0.03 electron. In our tests an imbalance of under 0.2 electron followed the gradient poorly. In a few test crystals an s electron was worth about +3.6 mm/s of shift, and a p electron −0.4.", "The remaining notes are on the crystal's structure and ground state.", "Another structure of this formula, one from the Materials Project in space group P2_1/c, lies 21 meV per atom below the crystal."]}, "run_times": {"this_property": ["r²SCAN single point with electric field gradients (22 atoms, 180 k-points): 20 s on 16 vCPUs (Intel Xeon).", "r²SCAN single point (22 atoms, 180 k-points): 33 s on 16 vCPUs (Intel Xeon).", "Together these used 14 vCPU-minutes."]}}